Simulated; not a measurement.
{"formula": "Ta14WRu", "space_group": "Cmmm", "property": "relaxed structure and formation energy", "method": {"name": "r²SCAN", "program": "dft", "known_error": "On alloys and other crystals with few anions or none in our tests, it missed measured formation enthalpies by 0.05 eV per atom and volumes by 1.5% on average. Its competing phases and elements may have used any of our builds. Put on one zero, their energies agreed within 0.13 meV per atom in nine of ten, but about one magnetic run in fifty ended in another state."}, "notes": ["A learned potential took the relaxation's first steps, and DFT finished it. No distortion of lower symmetry was looked for, except any that an order of spins or orbitals brings, so the crystal may be unstable against one.", "The values with spin–orbit coupling rest on a further run, with no atom moved. All the others leave it out.", "The hull is built from a list of measured and predicted phases of these elements, in the same method. Most of those were relaxed by a learned potential and then loosely by DFT, which in a few left the potential's cell as it was.", "In our tests the cohesive energies of 22 transition metals missed by 0.4 eV per atom on average, and a compound carries its elements' errors in proportion.", "The states at the Fermi level are averaged over about 0.1 eV.", "A label such as Ta1 counts that element's sites, in the structure's order.", "The formation energy is relative to bcc Ta, bcc W and hcp Ru.", "Our list of phases has no other structure of this formula, so none was compared."], "values": {"formation_energy_eV_per_atom": -0.09, "energy_above_hull_meV_per_atom": 16, "cohesive_energy_eV_per_atom": 7.94, "band_gap_eV": 0.0, "states_at_fermi_level_per_eV_per_atom": 0.93, "unenhanced_sommerfeld_coefficient_mJ_per_K2_per_mol_of_atoms": 2.19, "density_g_per_cm3": 16.67, "volume_Å3_per_atom": 17.54, "magnetic_order": "none", "formation_energy_with_spin_orbit_eV_per_atom": -0.092, "band_gap_with_spin_orbit_eV": 0.0, "states_at_fermi_level_with_spin_orbit_per_eV_per_atom": 0.96, "dimensions_of_bonding": 3, "is_polar": false, "nearest_neighbours_Å": {"Ta–Ru": 2.75, "Ta–W": 2.76, "Ta–Ta": 2.82}, "neighbours": {"Ta1 and Ta3": "14 Ta (8 at 2.82 to 2.91 and 6 at 3.26 to 3.35 Å)", "Ta2": "14 Ta (4 at 2.84, 4 at 2.91 and 6 at 3.26 Å)", "Ta4": "2 Ru at 2.84 Å, 2 W at 2.84 Å and 10 Ta (4 at 2.85, 4 at 3.21 and 2 at 3.26 Å)", "Ta5": "12 Ta (8 at 2.82 to 2.85 and 4 at 3.26 to 3.27 Å), 1 W at 3.28 Å and 1 Ru at 3.30 Å", "Ta6": "1 Ru at 2.75 Å, 1 W at 2.76 Å and 12 Ta at 2.83 to 3.35 Å", "W": "12 Ta (4 at 2.76, 4 at 2.84 and 4 at 3.28 Å) and 2 Ru at 3.26 Å", "Ru": "12 Ta (4 at 2.75, 4 at 2.84 and 4 at 3.30 Å) and 2 W at 3.26 Å"}, "lowest_mixture_of_other_formulas": [{"formula": "Ta5Ru", "space_group": "C2/m", "share_of_atoms": 0.375, "formation_energy_eV_per_atom": -0.229, "structure_is_from": "Alexandria"}, {"formula": "Ta", "space_group": "P-42_1m", "share_of_atoms": 0.375, "formation_energy_eV_per_atom": -0.01, "lies_below_the_elements_reference": true, "structure_is_from": "the Materials Project"}, {"formula": "Ta3W", "space_group": "Immm", "share_of_atoms": 0.25, "formation_energy_eV_per_atom": -0.064, "structure_is_from": "Alexandria"}], "energy_above_that_mixture_meV_per_atom": 16}, "structure": {"cell": {"a": 6.528, "b": 9.284, "c": 9.263}, "sites": [["Ta", "2a", 0, 0, 0], ["Ta", "2b", 0.5, 0, 0], ["Ta", "4e", 0.25, 0.25, 0], ["Ta", "4f", 0.25, 0.25, 0.5], ["Ta", "8n", 0, 0.2511, 0.248], ["Ta", "8o", 0.2497, 0, 0.2602], ["W", "2c", 0.5, 0, 0.5], ["Ru", "2d", 0, 0, 0.5]], "relaxed_in": "r²SCAN", "before_relaxation": {"source": "a calculated one from the Alexandria database", "space_group": "Cmmm", "cell": {"a": 6.579, "b": 9.323, "c": 9.29}, "sites": [["Ta", "2a", 0, 0, 0], ["Ta", "2b", 0.5, 0, 0], ["Ta", "4e", 0.25, 0.25, 0], ["Ta", "4f", 0.25, 0.25, 0.5], ["Ta", "8n", 0, 0.2511, 0.2483], ["Ta", "8o", 0.2496, 0, 0.2596], ["W", "2c", 0.5, 0, 0.5], ["Ru", "2d", 0, 0, 0.5]]}}, "notes_on_the_results": {"notes": ["The relaxed crystal is itself among the listed phases, one from Alexandria.", "No lower state came from starting with parallel or opposed spins."]}, "run_times": {"relaxation_and_ground_state": ["The learned potential PET-MAD, first guess at the structure, which DFT may not use (16 atoms): 9 s on 4 vCPUs (AMD EPYC).", "r²SCAN single point, 2 runs (16 atoms): 26 s (32 k-points, spin-polarised) and 29 s (144 k-points, light settings) on 4 vCPUs (Intel Xeon).", "r²SCAN single point, 22 runs (16 atoms): from 11 s to 39 s (both of those: 144 k-points, spin-polarised, light settings) on 16 vCPUs, summing to 7.3 min.", "r²SCAN relaxation, 2 runs (16 atoms): 14 s (144 k-points, 5 steps) and 63 s (800 k-points, 4 steps) on 16 vCPUs (Intel Xeon).", "r²SCAN single point with band energies (16 atoms, 144 k-points, bands at 140 k-points): 42 s on 16 vCPUs (Intel Xeon).", "r²SCAN single point with density of states (16 atoms, 108 k-points, 864-point k-mesh for the density of states): 27 s on 16 vCPUs (Intel Xeon).", "r²SCAN+SOC single point with density of states (16 atoms, 108 k-points, 864-point k-mesh for the density of states): 1.8 min on 16 vCPUs (Intel Xeon).", "Together these used 3.1 vCPU-hours."]}}